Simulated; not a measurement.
{"material": "amorphous In₂₀Ga₈S₆₆Se₆", "nominal_atomic_percent": {"Ga": 8.0, "In": 20.0, "S": 66.0, "Se": 6.0}, "how_its_cells_were_made": "A learned potential (a NEP) cooled 6 melts of about 100 atoms (starting temperature 1200 K) at 0.7 K/ps, under 0.3 GPa, and another, PET-MAD, annealed them. VASP, in r²SCAN+rVV10 without spin, then relaxed each glass's atoms and volume at 0 K. The melts were cooled under a load, which was chosen to bring six trial glasses near their measured densities. So fast a quench leaves more disorder than a real glass has, and the composition may really crystallise or unmix.", "cells": 6, "density": {"method": "The volume that VASP's r²SCAN+rVV10 gave after the learned potential's quench.", "known_error": "It was about 4% under the measured density in 32 chalcogenide glasses and films.", "g_per_cm3": 3.55}, "thermal_conductivity": {"method": "Calculated by the harmonic theory of Allen and Feldman, in r²SCAN+rVV10 without spin, by our plane-wave PAW DFT code. That relaxed each cell's atoms again at its volume, to 0.003 eV/Å, and found its force constants by perturbation theory, at 420 eV and Γ. They were interpolated to 4×4×4 wavevectors, with the long-ranged forces of the Born charges. Those forces are left out in cells 1, 3, 4, 5 and 6, where the filled and empty levels at that k-point, which may be a defect's, lie within 0.5 eV, and the levels there are smeared by 0.05 eV. A mode's diffusivity sums its couplings to the others by the heat flux, and we gave that sum's delta function a Gaussian's standard deviation of 0.6 to 0.64 meV, which is four spacings of the lower half of the modes. The modes have Bose–Einstein statistics, and the structure is frozen at every temperature. Anharmonicity, the long free paths of sound waves, any electrons' heat and a film's interfaces are left out.", "known_error": "It usually reads low, and it failed its check on changes. For about 35 chalcogenide glasses and films at room temperature, it gave a median of about 0.75 of the measured value, and 0.6 to 1.15 for eight in ten. Most bulk selenides read about 0.7, as did Ge₂Sb₂Te₅, the best-measured film, while one laboratory's films and two Te-rich glasses mostly read high. It followed the changes among bulk Ge–Ga–Se glasses, but among like tellurides it did worse than assuming none. Other temperatures are unchecked, and many such glasses soften or crystallise below 600 K.", "numerical_tests": "In tests on about ten chalcogenide cells, another k-point moved the value at 300 K by up to 4%, and the recommended 500 eV by about 1% at most. Leaving out the Born charges' forces lowered it by 2 to 6%. VASP's force constants, with our own sum, gave 7% more in one cell. Twice the atoms moved GeSe₂'s by −1 ± 3%.", "at_300_k_w_per_m_k": 0.198, "its_standard_error_over_the_cells": 0.006, "by_cell_at_300_k_w_per_m_k": {"1": 0.187, "2": 0.222, "3": 0.19, "4": 0.194, "5": 0.19, "6": 0.208}, "thermal_diffusivity_at_300_k_mm2_per_s": 0.135, "by_temperature_w_per_m_k": {"100 K": 0.163, "150 K": 0.182, "200 K": 0.191, "250 K": 0.196, "300 K": 0.198, "400 K": 0.202, "500 K": 0.203, "600 K": 0.204}}, "minimum_thermal_conductivity": {"method": "Cahill and Pohl's formula, for comparison, with the speeds of sound from Voigt's averages of VASP's r²SCAN+rVV10 elastic constants. For those a learned potential proposed how the ions follow a strain.", "known_error": "It reads high. For about 35 chalcogenides, the value at 300 K was a median 1.3 times the measured one, and 1.1 to 2.1 for eight in ten. Such cells' Young's moduli average about 14% under the measured ones, so the speeds are probably a little low.", "longitudinal_and_transverse_speeds_km_per_s": [3.19, 1.76], "at_300_k_w_per_m_k": 0.42, "at_high_temperature_w_per_m_k": 0.43}, "thermodynamics": {"method": "Our harmonic sums over the same r²SCAN+rVV10 modes of our DFT code, at constant volume.", "known_error": "They weren't checked against measurements. They leave out anharmonicity, expansion, the glass transition and the configurational entropy.", "heat_capacity_j_per_g_k": {"100 K": 0.257, "150 K": 0.331, "200 K": 0.373, "250 K": 0.399, "300 K": 0.415, "400 K": 0.432, "500 K": 0.441, "600 K": 0.446}, "vibrational_entropy_at_300_k_j_per_k_and_mole_of_atoms": 33.5, "zero_point_energy_mev_per_atom": 37.3}, "vibrations": {"method": "Our sums over the same harmonic r²SCAN+rVV10 modes and Allen–Feldman diffusivities of our DFT code, with the cells pooled. A participation ratio is 1 where all atoms share a mode's energy equally.", "known_error": "They weren't checked against measurements. In four cells of various glasses, VASP's wavenumbers agreed within about 5 cm⁻¹ (root mean square). So small a cell describes the lowest band poorly, and overstates a localised mode's participation ratio.", "columns": ["per cent of the modes", "their mean diffusivity in mm²/s", "per cent of the conductivity at 300 K", "their mean participation ratio at Γ", "per cent of the infrared intensity at Γ, by the Born charges of cell 2"], "by_wavenumber_per_cm": {"0 to 50": [9.1, 0.381, 28.3, 0.31, 1.2], "50 to 100": [20.3, 0.213, 35.1, 0.37, 3.5], "100 to 150": [14.1, 0.134, 15.0, 0.34, 6.1], "150 to 200": [9.6, 0.08, 6.0, 0.22, 15.8], "200 to 250": [10.7, 0.073, 5.9, 0.19, 24.9], "250 to 300": [12.1, 0.062, 5.3, 0.17, 18.1], "300 to 350": [11.0, 0.048, 3.6, 0.13, 17.3], "350 to 400": [6.3, 0.019, 0.8, 0.06, 9.4], "400 to 450": [2.0, 0.002, 0.0, 0.03, 1.0], "450 to 500": [3.4, 0.002, 0.0, 0.03, 2.1], "500 to 550": [1.3, 0.003, 0.0, 0.03, 0.3], "550 to 600": [0.1, 0.0, 0.0, 0.02, 0.4]}}, "run_times": ["r²SCAN+rVV10 relaxation, perturbation theory and Allen–Feldman sums in our DFT code, 5 runs (100 atoms): 653 to 1,906 s each on 16 vCPUs (AMD EPYC).", "r²SCAN+rVV10 relaxation, perturbation theory with a field and Allen–Feldman sums in our DFT code (100 atoms): 829 s on 16 vCPUs (AMD EPYC)."]}